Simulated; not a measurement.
{"property": "local vibrational modes of a defect", "host": "bulk 2H-MoS₂", "formula": "MoS2", "defect": "N on a site of S paired with a vacancy of S", "symbol": "N_S–v_S", "charge": "+1", "space_group_of_the_host": "P6_3/mmc", "series": ["Local modes of N on a site of S paired with another defect, in bulk 2H-MoS₂", "Local modes of N_S–v_S in bulk 2H-MoS₂, by charge", "Local modes of N_S–v_S(+1) across hosts"], "method": "Every value is calculated by DFT, and not measured, in the plane-wave PAW program VASP 6.6.1, and is in the meta-GGA r²SCAN unless it's under another method's name. The cell has 72 sites, on the measured lattice (Physical Review B 65, 0921051, 2002), with one mean-value k-point, a cutoff of 500 eV and the PAW files Mo_sv_GW, N_GW_new and S_GW. Its charge has a uniform background, and its forces no correction for that. Each run began with a rough one in PBEsol, from neutral atoms, whose mismatch in charge can set off a BRMIX warning there. The form and spin that it starts from were the lowest at this charge in HSE06, in a search of many sites, shapes and spins in our DFT code, on an earlier build, in which this charge is stable for some Fermi levels. That leaves out states whose carrier spreads into the host's bands. Such a search misses a lower form in about 4% of cases. r²SCAN relaxed that start, and moved the light atom (N#1) by ±0.02 Å along three axes. The other force constants began as the perfect supercell's in r²SCAN, with guessed springs for new bonds. Those that a local mode needs were then calculated, by further moves along it, until at least 95% of it lay along calculated moves. That analysis is by our own code. To compare methods, the screened hybrid HSE06 and the GGAs PBEsol and RPBE were each set to relax the defect in that cell, and to move it there along the highest of those modes, up to three (only the highest of a degenerate set), allowing for a small change in their shape. All keep that one lattice. Each method's own would change its values. There is no dispersion term, spin–orbit coupling, temperature or zero-point expansion of the lattice.", "lab_check": "For modes of heavier atoms, r²SCAN passed a check against 45 measured lines in semiconductors, with none in an oxide. It found no mode for one. Its harmonic values of the rest were 2.0% off on average and 9% at worst, and its changes between defects in one host were 8% off, with the right sign in 269 of the 270 that were over 3%. HSE06 was about 2% off, and PBEsol and RPBE 3 to 4% too low. Over both H and heavier atoms, 45 isotope shifts were 4.6% off. Most of the measured lines were read in abstracts, reviews and tables, and no mode in a gap of the host's bands was among them.", "known_error": "In 95 defects in oxides, nitrides and other crystals with wide gaps, a cell of about twice this size changed local modes by 0.5% on average and 2.6% at most, but for one that relaxed otherwise. A 2×2×2 k-mesh changed those of about 120 defects by 0.2% on average and 3% at most. Harder PAW files at 950 eV changed 115 defects' modes by 0.5% on average and 7% at most. Moving every atom changed three defects' by at most 0.2%. A mode near a band's edge can count as local in one cell and not in another, and one can be missed if it's weakly localised, above all in a gap, or if it lies mostly on a displaced neighbour. Under 1,000 cm⁻¹ HSE06's values, which come from its forces, are now and then rough. ", "definitions": "A local mode here lies outside the perfect crystal's phonon bands (over 1% above their top, or in a gap and 2.5% clear of them), and has at least 30% of its kinetic energy on the light atoms and their neighbours. The defect's other atoms may have modes of their own, which are given apart, and only where they were calculated and lie over 2% above the bands. The point group is that of the atoms within about 3 Å of the defect, to 0.05 Å. Modes that it makes degenerate are given as one, at their mean, since the cell's shape and its k-points can split them, and can lower the point group too. Wavenumbers are harmonic unless they're called anharmonic, and are for each element's commonest isotope. Whether a mode shows in infrared absorption or Raman scattering isn't calculated. A light atom's force constants and own wavenumbers are with every other atom held, along its three principal axes, and aren't lines of a spectrum. Its quartiles are those of the wavenumbers among which its kinetic energy along that axis is shared once all atoms move. Inside the host's bands these are rough, since they rest mostly on the perfect crystal's force constants, and are no sharp lines. A small v is a vacancy.", "notes": ["In the search r²SCAN preferred a somewhat different structure, so in r²SCAN this one may be metastable."], "structure_in_r²SCAN": {"shape": "One N lies between the sites, with 3 Mo at 1.93 Å. A 3-fold site of S is empty, 2.11 Å from the N. A 3-fold site of S is empty, 1.00 Å from the N. The two empty sites are 3.11 Å apart.", "point_group": "C3v", "atoms_Å": {"N#1": "0.000 0.000 0.000", "Mo#2": "1.596 0.925 0.566", "Mo#3": "-1.597 0.925 0.565", "Mo#4": "-0.002 -1.848 0.561"}, "largest_force_left_eV/Å": 0.003}, "electrons_in_r²SCAN": {"net_spin_μB": 0, "least_gap_within_one_spin_at_the_k_point_eV": 0.58, "energies_of_other_net_spins_above_it_unrelaxed_eV": {"2 μB": 0.52}}, "top_of_the_host's_phonon_bands_in_r²SCAN": "476 cm⁻¹, from the force constants of a perfect cell of 120 sites. Those lack the long-range field of the longest longitudinal optical waves, which may lie higher, or in a gap. Without that field a gap among the optical bands can also close, and a mode in it then isn't listed.", "local_modes": [{"r²SCAN_wavenumber_cm⁻¹": 705, "degeneracy": 2, "split_in_this_cell_into_cm⁻¹": [707, 703], "lies": "48% above the host's phonon bands", "shares_of_its_kinetic_energy": {"N#1": 0.92, "Mo#2": 0.03, "Mo#3": 0.03, "Mo#4": 0.03}, "isotopes_in_r²SCAN": [{"change": "¹⁵N in place of ¹⁴N at N#1", "wavenumber_cm⁻¹": 683, "shift_cm⁻¹": -21.9}], "by_method_cm⁻¹": {"r²SCAN": 707, "HSE06": 718, "PBEsol": 694, "RPBE": 686, "r²SCAN on a shifted 2×2×2 k-mesh": 705}, "methods'_range_as_%_of_their_mean": 4.6}, {"r²SCAN_wavenumber_cm⁻¹": 491, "degeneracy": 1, "lies": "3% above the host's phonon bands, but so near them that the longest longitudinal optical waves, which the cell lacks, may reach it", "shares_of_its_kinetic_energy": {"N#1": 0.44, "Mo#2": 0.09, "Mo#3": 0.09, "Mo#4": 0.09}, "moves_for_a_longest_of_1": {"N#1": "0.00 0.00 -1.00", "Mo#2": "0.11 0.06 0.11", "Mo#3": "-0.11 0.06 0.11", "Mo#4": "0.00 -0.13 0.11"}, "changes_of_bonds_with_those_moves": {"N#1–Mo#2": 0.45, "N#1–Mo#3": 0.45, "N#1–Mo#4": 0.44}, "direction_of_N#1's_move": "0° from the c axis", "isotopes_in_r²SCAN": [{"change": "¹⁵N in place of ¹⁴N at N#1", "wavenumber_cm⁻¹": 484, "shift_cm⁻¹": -6.6}], "by_method_cm⁻¹": {"r²SCAN": 491, "HSE06": 491, "PBEsol": 493, "RPBE": 494, "r²SCAN on a shifted 2×2×2 k-mesh": 490}, "methods'_range_as_%_of_their_mean": 0.6}], "light_atoms_in_r²SCAN": [{"atom": "N#1", "neighbours_Å": {"Mo#2": 1.929, "Mo#3": 1.93, "Mo#4": 1.931}, "principal_axes": [{"axis": "-0.97 -0.24 0.00", "force_constant_eV/Å²": 23.8, "own_wavenumber_cm⁻¹": 680, "quartiles_cm⁻¹": [710, 710, 710]}, {"axis": "-0.24 0.97 0.00", "force_constant_eV/Å²": 23.6, "own_wavenumber_cm⁻¹": 677, "quartiles_cm⁻¹": [700, 700, 700]}, {"axis": "0.00 0.00 1.00", "force_constant_eV/Å²": 8.63, "own_wavenumber_cm⁻¹": 409, "quartiles_cm⁻¹": [350, 460, 490]}]}], "bonds_by_method_Å": {"mean from N#1 to Mo#2, Mo#3 and Mo#4": {"r²SCAN": 1.93, "HSE06": 1.923, "PBEsol": 1.933, "RPBE": 1.94, "r²SCAN on a shifted 2×2×2 k-mesh": 1.93}}, "host_crystal": {"primitive_cell_Å": ["3.1690 0.0000 0.0000", "-1.5845 2.7444 0.0000", "0.0000 0.0000 12.3240"], "supercell_matrices": {"72 sites": [[2, 4, 0], [2, -2, 0], [-1, 0, -1]]}}, "run_times": ["r²SCAN relaxation, force constants and local modes, in VASP, in the small cell (71 atoms): 2,841 s on 16 vCPUs (AMD EPYC).", "HSE06 relaxation and displacements, in VASP, in the small cell (71 atoms): 3,791 s on 32 vCPUs (Intel Xeon).", "PBEsol relaxation and displacements, in VASP, in the small cell (71 atoms): 359 s on 16 vCPUs (Intel Xeon).", "RPBE relaxation and displacements, in VASP, in the small cell (71 atoms): 553 s on 16 vCPUs (AMD EPYC).", "r²SCAN relaxation and displacements, in VASP, in the small cell, on a 2×2×2 k-mesh (71 atoms): 1,008 s on 32 vCPUs (AMD EPYC).", "r²SCAN single point at another spin, in VASP, in the small cell (71 atoms): 499 s on 16 vCPUs (AMD EPYC)."]}